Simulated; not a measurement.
{"formula": "Li2BiIrO6", "space_group": "R3", "property": "band gap", "method": {"name": "HSE06, without phonons or spin–orbit coupling", "program": "dft", "known_error": "In our one test on a magnet of a 4d or 5d metal HSE06's gap was about 2 eV wider than the measured one, and in 44 magnetic insulators of 3d metals it missed by 0.7 eV on average."}, "notes": ["The least direct gap is taken within one spin.", "Spin–orbit coupling, which is left out, may narrow or close this gap.", "In our tests on 266 insulators with bismuth, it took 0.45 eV off the gap in the median, and up to 1.7.", "HSE06's band edges were sought on its k-mesh, at points where the ground state's bands lie at or near their edges, and where its own levels pointed to a narrower gap. So a place that symmetry doesn't fix is usually taken from those bands, and is only rough.", "HSE06 with spin–orbit coupling isn't set up here for magnets.", "Coordinates of k are in the reciprocal axes of the conventional cell.", "The remaining notes are on the crystal's structure and ground state.", "The magnetic orders were compared without spin–orbit coupling, which is strong on Ir, and can change which is lowest.", "r²SCAN can choose the wrong magnetic order, or give one to a crystal that really has none."], "caution": "Some of these results are doubtful; see the notes after them.", "values": {"band_gap_eV": 0.28, "gap_type": "indirect", "valence_top_at": "near k = (0.27, −0.08, 0.11)", "conduction_bottom_at": "near k = (0.58, −0.17, 0.05)", "least_direct_gap_eV": 0.4, "least_direct_gap_at": "near k = (0.34, −0.09, 0.13)", "band_gap_with_spin_orbit_eV": null}, "structure": {"cell": {"a": 5.206, "c": 13.912}, "sites": [["Li", "3a", 0, 0, 0], ["Li", "3a", 0, 0, 0.498], ["Bi", "3a", 0, 0, 0.2147], ["Ir", "3a", 0, 0, 0.7057], ["O", "9b", 0.0183, 0.3244, 0.7753], ["O", "9b", 0.0165, 0.7185, 0.616]], "relaxed_in": "r²SCAN", "starting_structure": "a calculated one from the Alexandria database"}, "ground_state": {"method": "r²SCAN", "program": "dft", "energy_above_hull_meV_per_atom": 43, "band_gap_eV": 0.06, "band_gap_with_spin_orbit_eV": 0.0, "magnetic_order": "ferromagnetic"}, "notes_on_the_results": {"notes": ["Both edges belong to the minority spin.", "HSE06 can hold up moments and open a false gap in a compound of a 4d or 5d metal that is really a metal, as many ruthenates and molybdates are."]}, "run_times": {"this_property": ["HSE06 single point with band energies, 4 runs (10 atoms, 4×4×4 k-mesh, spin-polarised): from 24 s (bands at 14 k-points) to 54 s (bands at 15 k-points) on 16 vCPUs, summing to 2.6 min.", "PBEsol+U single point, 6 runs (10 atoms, 3×3×3 k-mesh, spin-polarised): 7 to 12 s each on 4 vCPUs (Intel Xeon), summing to 56 s.", "PBEsol+U search for the lowest filling of the orbitals (10 atoms, 3×3×3 k-mesh, spin-polarised, light settings): 64 s on 4 vCPUs (Intel Xeon).", "Together these used 50 vCPU-minutes."]}}